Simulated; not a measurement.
{"formula": "YGaCl", "space_group": "P-3m1", "property": "relaxed structure and formation energy", "method": {"name": "r²SCAN+rVV10", "program": "dft", "known_error": "On layered crystals in our tests, it missed measured formation enthalpies by 0.08 eV per atom and volumes by 1.9% on average. Its competing phases and elements may have used any of our builds. Put on one zero, their energies agreed within 0.13 meV per atom in nine of ten, but about one magnetic run in fifty ended in another state."}, "notes": ["The hull is built from a list of measured and predicted phases of these elements, in the same method. Most of those were relaxed by a learned potential and then loosely by DFT, which in a few left the potential's cell as it was.", "In our tests the cohesive energies of 22 transition metals missed by 0.4 eV per atom on average, and a compound carries its elements' errors in proportion.", "The states at the Fermi level are averaged over about 0.1 eV."], "structure": {"cell": {"a": 4.043, "c": 10.108}, "sites": [["Y", "2c", 0, 0, 0.2043], ["Ga", "2d", "1/3", "2/3", 0.0342], ["Cl", "2d", "1/3", "2/3", 0.6405]], "relaxed_in": "r²SCAN+rVV10", "before_relaxation": {"source": "a calculated one, made by putting other elements into a structure from the Materials Project or the Crystallography Open Database and relaxing it with the learned potential PET-OMat", "space_group": "P-3m1", "cell": {"a": 4.083, "c": 10.939}, "sites": [["Y", "2c", 0, 0, 0.1896], ["Ga", "2d", "1/3", "2/3", 0.0331], ["Cl", "2d", "1/3", "2/3", 0.6668]]}}, "values": {"formation_energy_eV_per_atom": -1.638, "energy_above_hull_meV_per_atom": 0, "cohesive_energy_eV_per_atom": 4.53, "band_gap_eV": 0.0, "states_at_fermi_level_per_eV_per_atom": 0.16, "unenhanced_sommerfeld_coefficient_mJ_per_K2_per_mol_of_atoms": 0.38, "density_g_per_cm3": 4.5, "volume_Å3_per_atom": 23.85, "magnetic_order": "none", "dimensions_of_bonding": 2, "is_polar": false, "nearest_neighbours_Å": {"Ga–Ga": 2.43, "Y–Cl": 2.81}, "neighbours": {"Y": "3 Cl at 2.81 Å and 3 Ga at 2.90 Å", "Ga": "3 Ga at 2.43 Å and 3 Y at 2.90 Å", "Cl": "3 Y at 2.81 Å"}, "lowest_mixture_of_other_formulas": [{"formula": "YCl3", "space_group": "Cmcm", "share_of_atoms": 0.444, "formation_energy_eV_per_atom": -2.705, "structure_is_from": "our own calculations"}, {"formula": "YGa2", "space_group": "P6/mmm", "share_of_atoms": 0.333, "formation_energy_eV_per_atom": -0.788, "structure_is_from": "the Materials Project"}, {"formula": "YGa", "space_group": "Cmcm", "share_of_atoms": 0.222, "formation_energy_eV_per_atom": -0.773, "structure_is_from": "the Materials Project"}], "energy_above_that_mixture_meV_per_atom": -1}, "notes_on_the_results": {"notes": ["DFT reaches this structure both by itself and after a learned potential has taken the relaxation's first steps. No distortion of lower symmetry was looked for, except any that an order of spins or orbitals brings, so the crystal may be unstable against one.", "Through its 3 Cl, Y shares corners with 6 Y (Y–Cl–Y 92°). That count leaves out Ga.", "The strongest bonds, judged by their lengths, form layers, and the shortest contact between those is Cl–Cl at 3.68 Å.", "The formation energy is relative to hcp Y (ferromagnetic in r²SCAN+rVV10, unlike the real metal; the moments lower that metal by about 40 meV per Y atom), α-Ga and Cl₂ molecules.", "The YCl₃ in the mixture lies 29 meV per atom below a measured form, which is in space group C2/m (COD 1528118).", "Another structure of this formula, one from Alexandria in space group R-3m, lies 2 meV per atom below the crystal, which counts as a tie, and has nearly the same volume.", "No lower state came from starting with parallel spins.", "It has no gap, as the valence and conduction bands overlap, by at least 0.23 eV."]}, "run_times": {"relaxation_and_ground_state": ["r²SCAN+rVV10 single point, 5 runs (6 atoms): from 6 s (243 k-points, light settings) to 11 s (243 k-points, spin-polarised, light settings) on 4 vCPUs (Intel Xeon), summing to 46 s.", "r²SCAN+rVV10 relaxation, 3 runs (6 atoms): from 7 s (144 k-points, 2 steps) to 16 s (243 k-points, 7 steps) on 4 vCPUs (Intel Xeon), summing to 36 s.", "r²SCAN+rVV10 relaxation (6 atoms, 576 k-points, 6 steps): 10 s on 16 vCPUs (Intel Xeon).", "r²SCAN+rVV10 single point with band energies, 2 runs (6 atoms, 400 k-points): 7 s (bands at 206 k-points) and 12 s (bands at 625 k-points) on 16 vCPUs (Intel Xeon).", "r²SCAN+rVV10 single point with band energies, 2 runs (6 atoms, 400 k-points): 9 s (bands at 26 k-points) and 9 s (bands at 15 k-points) on 4 vCPUs (Intel Xeon).", "Together these used 14 vCPU-minutes."]}}